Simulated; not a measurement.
{"material": "ZrO2 with Sr on 6.25% of the cation sites and compensating vacancies on 3.12% of the O sites, with the dopants filling adjacent cation planes in turn, normal to the polar phase's b axis, stress-free", "series": ["ZrO2 with 2 Sr on cation sites and 2 anion vacancies, in a cell of 32 formula units, stress-free: the dopants' arrangement changes"], "method": "Plane-wave PAW DFT in our DFT code, with static nuclei, in a neutral periodic cell of 32 formula units, Zr30Sr2O62. Structures were searched with the learned potential PET-MAD, which also proposed the steps, and relaxed on r²SCAN+rVV10's forces at the k-point (¼, ¼, ¼). Values in r²SCAN, PBEsol and LDA are each relaxed again in that functional, on its own lattice, and HSE06's are single points on the r²SCAN+rVV10 structures. Energies, gaps and charges are taken on four k-points that include Γ, after a search for lower electronic states, which also tries spin in the main method, and in the others if the gap is narrow. A gap is between the last filled and the first empty level there, a defect's included. The smooth cutoff is centred at 570 eV, or 510 eV in HSE06. The cell's edges are free and its angles held. The polar phase's long axis is a, its polar and spacer layers alternate along b, and its polar axis is c. Space groups are those of the pure oxides. The starting state was tested for a plateau by relaxing its atoms further, towards 0.001 eV/Å, and then its cell if they moved, and any fall of over 0.5 meV per formula unit was kept. The reversed states and any minimum on a route weren't tested so. Coordinations are Hoppe's effective ones, with their weighted bond lengths. The dopants' and vacancies' sites aren't searched again in the reversed state, so it can differ in energy. Uniform reversal is a climbing elastic band on which the rows of anions along c are held in step, as is the ions' net shift along a and b. The atoms are otherwise free. A barrier is its top over the starting state. That top wasn't tested for a second unstable direction, so a lower way may lie beside it. The polarisation is half the charge that a reversal moves along c, by Berry phases. Those phases, and the images' and the reversed state's energies, are at (¼, ¼, ¼). The steepest slope is the field along c at which the band's own path would run downhill throughout. Nothing is relaxed in a field, so it only estimates the intrinsic coercive field. Real films switch by nuclei and moving walls, at lower fields. The free path holds no atoms, and its barrier depends on the cell's size. It was searched with PET-MAD, on which its way between the saddles rests. The other methods have only the saddle that is highest in the main one.", "known_errors": ["The checks against measurements give mean differences, for r²SCAN+rVV10 unless another method is named. Our marks were set beforehand. A value's is in brackets, and changes between compositions or stresses have to be within 50% of their size, with 80% going the right way.", "The polarisation by the tetragonal route, against spontaneous ones inferred from Y-doped HfO2 films: 12% off on 3 values (mark 20%). This met our marks.", "That polarisation, against √3 times the remanent one of (111) HfO2 films with Ce, Y or Zr: 2.1 times as large on 5 values (mark 20%); the changes are 46% off; 2 of 2 go the right way. This missed our marks. A remanent value counts only the part of a film that is polar and switches.", "The steepest slope of a uniform reversal's energy against its polarisation, on the route where it's least, against the coercive fields along c of (111) HfO2 films with Ce, Y or Zr: 7.7 times as large on 5 values (mark 50%). This missed our marks. Films switch by nuclei and moving walls.", "Barriers have no measured values. Other dopants weren't checked, nor the effects of vacancies or strain.", "VASP's r²SCAN+rVV10 differs by 4% on 22 barriers (of 74 meV per formula unit on average).", "In undoped crystals, on 24 barriers (of 106 meV per formula unit on average), the differences from the RPA are 5% for r²SCAN+rVV10, 7% for r²SCAN, 5% for PBEsol, 9% for LDA and 12% for HSE06.", "The free path is searched twice, the second time harder, and the lower sound one is kept. ", "Our DFT code warns that the Berry phases' mesh is coarse, but 2×2×4 k-points changed 15 polarisations by 0.3% at most.", "Another quasi-random arrangement of the dopants changed 48 uniform barriers by 11% on average, and 37 meV per formula unit at most."], "starting_state": {"r²SCAN+rVV10": {"a_b_c_A": [5.291, 5.068, 5.131], "volume_per_cation_site_A3": 34.4, "by_element": {"Sr": {"coordination": 6.9, "bond_A": 2.486, "bader_charge_e": 1.59}, "Zr": {"coordination": 6.4, "bond_A": 2.137, "bader_charge_e": 2.68}, "O": {"coordination": 3.2, "bond_A": 2.139, "bader_charge_e": -1.35}}, "mean_anion_shifts_from_fluorite_A": {"tetragonal_along_a": 0.356, "polar_along_c": 0.273, "antipolar_along_c": 0.274}}, "gap_eV": {"r²SCAN+rVV10": 3.86, "HSE06": 4.95}}, "uniform_reversal": {"by the tetragonal structure": {"motion": "The threefold oxygens go back through their fluorite sites, and the same layers end polar.", "no_band_to_a_reversed_state": "In r²SCAN+rVV10 the reversed state relaxed to a structure nearer to the antipolar phase. It ended 0.32 Å rms from the pure antipolar phase, with 4 atoms over 0.7 Å from its sites, and 33% of the way to the polar phase.", "r²SCAN+rVV10": {"tetragonal_minimum": "a distorted one, in which only 62% of the Hf and Zr that could have eight bonds keep them", "anions'_mean_travel_against_the_cations_A": 0.216, "effective_charge_of_an_anion_over_that_travel_e": -1.97, "images": {"charge_switched_uC_per_cm2": [0.0, 4.5, 10.1, 18.2, 23.5, 30.7, 38.3], "energy_meV_per_formula_unit": [0.0, 8.5, 26.2, 37.3, 32.8, 18.1, 7.8], "largest_force_left_eV_per_A": 0.03}}, "top": {"r²SCAN+rVV10": {"a_b_c_A": [5.261, 5.103, 5.134], "volume_per_cation_site_A3": 34.45, "by_element": {"Sr": {"coordination": 6.6, "bond_A": 2.443, "bader_charge_e": 1.59}, "Zr": {"coordination": 6.3, "bond_A": 2.136, "bader_charge_e": 2.68}, "O": {"coordination": 3.2, "bond_A": 2.141, "bader_charge_e": -1.35}}, "mean_anion_shifts_from_fluorite_A": {"tetragonal_along_a": 0.311, "polar_along_c": 0.163, "antipolar_along_c": 0.154}}, "gap_eV": {"r²SCAN+rVV10": 3.84, "HSE06": 4.94}}}, "with the layers changing roles": {"motion": "The spacer layers turn polar as the polar ones turn into spacers. Halfway is the Pbcn structure, or the tetragonal one where the antipolar shift vanishes.", "no_band_to_a_reversed_state": "In r²SCAN+rVV10 the reversed state relaxed to a structure nearer to the tetragonal phase. It ended 0.30 Å rms from the pure tetragonal phase, with 2 atoms over 0.7 Å from its sites, and 23% of the way to the polar phase."}, "across the cation planes": {"motion": "The threefold oxygens go on through a plane of cations, by the Pbcm structure. That moves charge the opposite way to the other two routes.", "barrier_meV_per_formula_unit": {"r²SCAN+rVV10": 164.0, "r²SCAN": 172.0, "PBEsol": 166.0, "LDA": 156.9, "HSE06": 190.6}, "polarisation_uC_per_cm2": {"r²SCAN+rVV10": 63.5, "r²SCAN": 64.6, "PBEsol": 63.5, "LDA": 63.6}, "steepest_slope_as_a_field_there_and_back_MV_per_cm": {"r²SCAN+rVV10": [17.6, 17.6], "r²SCAN": [18.0, 18.0], "PBEsol": [18.0, 18.1], "LDA": [19.2, 19.2]}, "reversed_state's_energy_meV_per_formula_unit": {"r²SCAN+rVV10": -0.1, "r²SCAN": 0.0, "PBEsol": -0.1, "LDA": -0.1}, "r²SCAN+rVV10": {"anions'_mean_travel_against_the_cations_A": 0.695, "effective_charge_of_an_anion_over_that_travel_e": -2.03, "images": {"charge_switched_uC_per_cm2": [0.0, 8.6, 19.6, 33.6, 48.5, 63.5, 78.5, 93.4, 107.4, 118.4, 127.0], "energy_meV_per_formula_unit": [0.0, 10.9, 44.4, 96.7, 144.8, 164.0, 145.0, 97.0, 44.7, 10.9, -0.1], "largest_force_left_eV_per_A": 0.04}}, "top": {"r²SCAN+rVV10": {"a_b_c_A": [5.326, 4.996, 5.089], "volume_per_cation_site_A3": 33.86, "by_element": {"Sr": {"coordination": 6.2, "bond_A": 2.44, "bader_charge_e": 1.58}, "Zr": {"coordination": 5.8, "bond_A": 2.111, "bader_charge_e": 2.66}, "O": {"coordination": 2.9, "bond_A": 2.103, "bader_charge_e": -1.34}}, "mean_anion_shifts_from_fluorite_A": {"tetragonal_along_a": 0.356, "polar_along_c": 0.616, "antipolar_along_c": 0.616}}, "gap_eV": {"r²SCAN+rVV10": 3.22, "HSE06": 4.27}}}}, "lowest_free_path_found": {"search": "PET-MAD relaxed 2 paths, towards 1 reversed state. The one that was kept, by its r²SCAN+rVV10 top, began as the route across the cation planes, taken by single rows of oxygen. It has 9 high summits in PET-MAD, of which r²SCAN+rVV10 refined 1.", "barrier_meV_per_formula_unit": {"r²SCAN+rVV10": 48.5, "r²SCAN": 51.3, "PBEsol": 47.9, "LDA": 49.6, "HSE06": 57.1}, "PET-MAD": {"deepest_well_on_the_way_under_both_polar_states_meV_per_formula_unit": 13}, "r²SCAN+rVV10": {"barrier_eV_per_cell": 1.55, "barrier_over_the_lowest_uniform_one": 0.3, "rows_of_oxygen_at_the_top": {"under a fifth of the way": 5, "on their way": 3, "over four fifths of the way": 0}}, "top": {"r²SCAN+rVV10": {"a_b_c_A": [5.282, 5.037, 5.141], "volume_per_cation_site_A3": 34.2, "by_element": {"Sr": {"coordination": 6.8, "bond_A": 2.48, "bader_charge_e": 1.6}, "Zr": {"coordination": 6.3, "bond_A": 2.134, "bader_charge_e": 2.67}, "O": {"coordination": 3.2, "bond_A": 2.133, "bader_charge_e": -1.34}}, "mean_anion_shifts_from_fluorite_A": {"tetragonal_along_a": 0.346, "polar_along_c": 0.448, "antipolar_along_c": 0.453}}, "gap_eV": {"r²SCAN+rVV10": 3.95, "HSE06": 5.04}}}, "changes": {"from": "ZrO2 with Sr on 6.25% of the cation sites and compensating vacancies on 3.12% of the O sites, stress-free", "the barrier to uniform reversal across the cation planes, in meV per formula unit": {"r²SCAN+rVV10": 46.1, "r²SCAN": 45.1, "PBEsol": 45.8, "LDA": 37.2, "HSE06": 47.7, "methods_agree_on_the_sign": "yes"}, "the barrier on the lowest free path found, in meV per formula unit": {"r²SCAN+rVV10": 26.6, "r²SCAN": 24.1, "PBEsol": 23.5, "LDA": 26.7, "HSE06": 24.0, "methods_agree_on_the_sign": "yes"}, "the polarisation that reverses across the cation planes, in μC/cm²": {"r²SCAN+rVV10": 1.2, "r²SCAN": 1.1, "PBEsol": 1.0, "LDA": 0.9, "methods_agree_on_the_sign": "yes"}}, "r²SCAN+rVV10_structure_at_the_top_across_the_cation_planes": {"cell_A": [[10.653, 0.0, 0.0], [0.0, 9.992, 0.0], [0.0, 0.0, 10.178]], "fractional_positions": {"Sr": "0.0054 0.9911 0.9777; 0.0054 0.9911 0.4777", "Zr": "0.9878 0.2410 0.2277; 0.9878 0.2410 0.7277; 0.0213 0.5110 0.9776; 0.0213 0.5110 0.4776; 0.9923 0.7294 0.2277; 0.9923 0.7294 0.7276; 0.2326 0.0157 0.2276; 0.2326 0.0157 0.7276; 0.2622 0.2346 0.9777; 0.2622 0.2346 0.4777; 0.2387 0.5131 0.2276; 0.2387 0.5131 0.7276; 0.2737 0.7447 0.9776; 0.2737 0.7447 0.4776; 0.5177 0.0163 0.9777; 0.5177 0.0163 0.4777; 0.4853 0.2393 0.2276; 0.4853 0.2393 0.7276; 0.5121 0.5077 0.9777; 0.5121 0.5077 0.4777; 0.4829 0.7451 0.2277; 0.4829 0.7451 0.7277; 0.7395 0.0204 0.2276; 0.7395 0.0204 0.7276; 0.7671 0.2442 0.9776; 0.7671 0.2442 0.4776; 0.7349 0.5147 0.2277; 0.7349 0.5147 0.7277; 0.7465 0.7317 0.9777; 0.7465 0.7317 0.4777", "O": "0.1306 0.1574 0.1066; 0.1306 0.1574 0.3488; 0.1306 0.1574 0.6066; 0.1306 0.1574 0.8488; 0.0570 0.4350 0.2277; 0.1962 0.4259 0.4776; 0.0570 0.4350 0.7277; 0.1962 0.4259 0.9776; 0.1280 0.6563 0.0995; 0.1280 0.6564 0.3559; 0.1280 0.6563 0.5995; 0.1280 0.6564 0.8559; 0.0632 0.9139 0.2276; 0.2153 0.9257 0.4777; 0.0632 0.9139 0.7276; 0.2153 0.9257 0.9778; 0.3789 0.1015 0.1030; 0.3789 0.1016 0.3523; 0.3789 0.1015 0.6030; 0.3789 0.1016 0.8523; 0.3115 0.3322 0.2276; 0.4441 0.3263 0.4778; 0.3115 0.3322 0.7276; 0.4441 0.3263 0.9778; 0.3780 0.6016 0.1032; 0.3779 0.6015 0.3521; 0.3780 0.6016 0.6032; 0.3779 0.6015 0.8521; 0.3113 0.8289 0.2278; 0.4582 0.8255 0.4775; 0.3113 0.8289 0.7278; 0.4582 0.8255 0.9775; 0.6245 0.1532 0.1016; 0.6245 0.1531 0.3537; 0.6245 0.1532 0.6016; 0.6245 0.1531 0.8537; 0.5610 0.4251 0.2277; 0.6961 0.4349 0.4775; 0.5610 0.4251 0.7277; 0.6961 0.4349 0.9775; 0.6233 0.6519 0.1043; 0.6234 0.6520 0.3511; 0.6233 0.6520 0.6043; 0.6233 0.6520 0.8510; 0.5637 0.9248 0.2275; 0.7114 0.9254 0.4777; 0.5637 0.9248 0.7275; 0.7114 0.9254 0.9777; 0.8670 0.1194 0.1073; 0.8670 0.1193 0.3480; 0.8670 0.1194 0.6073; 0.8670 0.1193 0.8480; 0.8130 0.3421 0.2276; 0.9441 0.3342 0.4777; 0.8130 0.3421 0.7277; 0.9441 0.3342 0.9777; 0.8777 0.6165 0.0979; 0.8777 0.6164 0.3574; 0.8777 0.6164 0.5979; 0.8777 0.6165 0.8574; 0.8237 0.8388 0.2278; 0.8237 0.8388 0.7275"}}, "run_times": ["tighter r²SCAN+rVV10 relaxations of the phases in our DFT code, 4 runs (94 atoms): 63 to 276 s each on 8 vCPUs (AMD EPYC, Intel Xeon).", "one route's r²SCAN+rVV10 relaxations and elastic bands in our DFT code, with starts and steps from PET-MAD, 3 runs (94 atoms): 349 to 815 s each on 8 vCPUs (AMD EPYC, Intel Xeon).", "a search for paths with PET-MAD, and its r²SCAN+rVV10 saddles in our DFT code, 2 runs (94 atoms): 874 to 1,241 s each on 16 vCPUs (Intel Xeon).", "r²SCAN+rVV10 single points in our DFT code, with a search for lower electronic states and Bader charges (94 atoms): 3,824 s on 8 vCPUs (Intel Xeon).", "the phases, bands and saddle relaxed again in r²SCAN, in our DFT code, with steps from PET-MAD (94 atoms): 813 s on 8 vCPUs (Intel Xeon).", "tighter r²SCAN relaxations of the phases in our DFT code (94 atoms): 307 s on 8 vCPUs (Intel Xeon).", "r²SCAN single points in our DFT code, with a search for lower electronic states (94 atoms): 1,107 s on 8 vCPUs (Intel Xeon).", "the phases, bands and saddle relaxed again in PBEsol, in our DFT code, with steps from PET-MAD (94 atoms): 433 s on 8 vCPUs (Intel Xeon).", "tighter PBEsol relaxations of the phases in our DFT code (94 atoms): 203 s on 8 vCPUs (Intel Xeon).", "PBEsol single points in our DFT code, with a search for lower electronic states (94 atoms): 248 s on 8 vCPUs (Intel Xeon).", "the phases, bands and saddle relaxed again in LDA, in our DFT code, with steps from PET-MAD (94 atoms): 1,962 s on 8 vCPUs (Intel Xeon).", "tighter LDA relaxations of the phases in our DFT code (94 atoms): 317 s on 8 vCPUs (Intel Xeon).", "LDA single points in our DFT code, with a search for lower electronic states (94 atoms): 82 s on 8 vCPUs (AMD EPYC).", "HSE06 single points in our DFT code, with a search for lower electronic states (94 atoms): 2,374 s on 16 vCPUs (Intel Xeon).", "r²SCAN+rVV10 single points in our DFT code, with a search for lower electronic states and Berry phases (94 atoms): 1,913 s on 8 vCPUs (Intel Xeon).", "r²SCAN single points in our DFT code, with a search for lower electronic states and Berry phases (94 atoms): 1,138 s on 8 vCPUs (Intel Xeon).", "PBEsol single points in our DFT code, with a search for lower electronic states and Berry phases (94 atoms): 160 s on 8 vCPUs (Intel Xeon).", "LDA single points in our DFT code, with a search for lower electronic states and Berry phases (94 atoms): 260 s on 8 vCPUs (Intel Xeon)."]}